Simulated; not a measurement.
{"material": "amorphous Ta₆₂Nb₂₄La₁₄ oxide", "nominal_atomic_percent": {"La": 4.17, "Nb": 7.14, "O": 70.24, "Ta": 18.45}, "how_its_cells_were_made": "The learned potential PET-MAD-S 1.6 cooled 6 melts of about 101 atoms (starting temperature 4100 to 4400 K) at 89 to 96 K/ps, with its pressure corrected to DFT's, to 45% of their starting temperature, and then to 300 K in a few ps. VASP, in r²SCAN+rVV10 without spin, then relaxed each glass's atoms and volume at 0 K. Springs kept the hot anions from pairing. So fast a quench leaves more disorder than a real glass has, and the composition may really crystallise or unmix.", "cells": 6, "density": {"method": "The volume that VASP's r²SCAN+rVV10 gave after the learned potential's quench.", "known_error": "It was 4% from the measured density (root mean square) in 45 oxide glasses and dense films.", "g_per_cm3": 6.68}, "thermal_conductivity": {"method": "Calculated by the harmonic theory of Allen and Feldman, in r²SCAN+rVV10 without spin, by our plane-wave PAW DFT code. That relaxed each cell's atoms again at its volume, to 0.003 eV/Å, and found its force constants by perturbation theory, at 500 eV and Γ. They were interpolated to 4×4×4 wavevectors, with the long-ranged forces of the Born charges. A mode's diffusivity sums its couplings to the others by the heat flux, and we gave that sum's delta function a Gaussian's standard deviation of 1 to 1.1 meV, which is four spacings of the lower half of the modes. The modes have Bose–Einstein statistics, and the structure is frozen at every temperature. Anharmonicity, the long free paths of sound waves, any electrons' heat and a film's interfaces are left out.", "known_error": "It usually reads low, and it failed its check on films. For about 55 bulk oxide glasses at room temperature, it gave a median 0.8 of the measured value, and 0.65 to 1.1 for eight in ten. About a quarter of those were measured as diffusivities, which we multiplied by our own heat capacities. For 19 oxide and nitride films the median was 0.8 too, but that range was 0.5 to 1.6, and it predicted the changes between one laboratory's films no better than assuming none. In–Zn and In–Ga–Zn oxides read 0.45 to 0.75, and no oxide of Hf or Zr could be checked. Other temperatures are nearly unchecked, and the cold values can be much lower still, as Si₃N₄'s was at 100 K.", "numerical_tests": "In tests on three to fourteen oxide cells each, other k-points, a higher cutoff or HSE06 moved the value at 300 K by under 2%. Twice the atoms moved Al₂O₃'s by 2%, and SiO₂'s by −1 ± 8%. VASP's force constants, with our own sum, agreed within 3% in two cells.", "cautions": ["Some of these results are doubtful; see the notes after them."], "at_300_k_w_per_m_k": 0.682, "its_standard_error_over_the_cells": 0.02, "by_cell_at_300_k_w_per_m_k": {"1": 0.615, "2": 0.649, "3": 0.706, "4": 0.664, "5": 0.736, "6": 0.725}, "thermal_diffusivity_at_300_k_mm2_per_s": 0.313, "by_temperature_w_per_m_k": {"100 K": 0.358, "150 K": 0.481, "200 K": 0.57, "250 K": 0.635, "300 K": 0.682, "400 K": 0.745, "500 K": 0.782, "600 K": 0.804}, "notes_on_the_results": {"cautions": ["In cell 3, some interpolated modes away from Γ are imaginary, and are left out."]}}, "minimum_thermal_conductivity": {"method": "Cahill and Pohl's formula, for comparison, with the speeds of sound from Voigt's averages of VASP's r²SCAN+rVV10 elastic constants. For those a learned potential proposed how the ions follow a strain.", "known_error": "For about 75 oxides and nitrides, the value at 300 K was a median 1.0 times the measured one, and 0.7 to 1.6 for eight in ten. Such cells' Young's moduli average about a fifth under the measured ones, so the speeds are probably a tenth low.", "longitudinal_and_transverse_speeds_km_per_s": [4.11, 2.2], "at_300_k_w_per_m_k": 0.75, "at_high_temperature_w_per_m_k": 0.81}, "thermodynamics": {"method": "Our harmonic sums over the same r²SCAN+rVV10 modes of our DFT code, at constant volume.", "known_error": "They weren't checked against measurements. They leave out anharmonicity, expansion, the glass transition and the configurational entropy.", "heat_capacity_j_per_g_k": {"100 K": 0.144, "150 K": 0.21, "200 K": 0.26, "250 K": 0.298, "300 K": 0.327, "400 K": 0.364, "500 K": 0.386, "600 K": 0.4}, "vibrational_entropy_at_300_k_j_per_k_and_mole_of_atoms": 20.9, "zero_point_energy_mev_per_atom": 69.7}, "vibrations": {"method": "Our sums over the same harmonic r²SCAN+rVV10 modes and Allen–Feldman diffusivities of our DFT code, with the cells pooled. A participation ratio is 1 where all atoms share a mode's energy equally.", "known_error": "They weren't checked against measurements. In four cells of various glasses, VASP's wavenumbers agreed within about 5 cm⁻¹ (root mean square). So small a cell describes the lowest band poorly, and overstates a localised mode's participation ratio.", "columns": ["per cent of the modes", "their mean diffusivity in mm²/s", "per cent of the conductivity at 300 K", "their mean participation ratio at Γ", "per cent of the infrared intensity at Γ, by the Born charges of every cell"], "by_wavenumber_per_cm": {"0 to 50": [3.2, 0.634, 8.6, 0.22, 0.2], "50 to 100": [8.5, 0.442, 15.8, 0.25, 0.9], "100 to 150": [9.1, 0.358, 13.6, 0.32, 2.2], "150 to 200": [8.9, 0.304, 10.9, 0.39, 3.5], "200 to 250": [8.6, 0.284, 9.5, 0.39, 5.2], "250 to 300": [8.0, 0.292, 8.7, 0.39, 7.7], "300 to 350": [7.2, 0.292, 7.4, 0.36, 8.2], "350 to 400": [6.7, 0.27, 6.0, 0.35, 7.7], "400 to 450": [6.3, 0.242, 4.7, 0.29, 5.7], "450 to 500": [5.3, 0.185, 2.8, 0.22, 5.4], "500 to 550": [4.2, 0.168, 1.8, 0.17, 7.4], "550 to 600": [3.7, 0.204, 1.8, 0.17, 10.2], "600 to 650": [3.7, 0.281, 2.2, 0.2, 11.0], "650 to 700": [4.0, 0.267, 2.0, 0.21, 9.5], "700 to 750": [2.8, 0.232, 1.1, 0.19, 7.2], "750 to 800": [1.7, 0.294, 0.7, 0.19, 1.6], "800 to 850": [1.9, 0.336, 0.9, 0.23, 2.1], "850 to 900": [2.5, 0.263, 0.8, 0.18, 2.2], "900 to 950": [2.2, 0.214, 0.5, 0.13, 1.5], "950 to 1000": [1.4, 0.104, 0.1, 0.1, 0.6]}}, "dielectric_response": {"method": "Perturbation theory in r²SCAN+rVV10 by our DFT code, on a shifted 2×2×2 mesh, with the ions' part from the harmonic modes at Γ. One soft mode can dominate that part in a cell, so these are medians over every cell.", "known_error": "These weren't themselves checked against measurements. In 356 oxide cells both constants were a median 2% above those of a method in VASP, whose static constant erred by about 25% against measured oxides. That one was 1.6 to 1.8 times too high for five of nine films with much La or Zr, and only 0.4 to 0.6 of the four highest measured constants, those of Nb₂O₅, SrTa₂O₆, LaLuO₃ and a bismuth borate.", "electronic_dielectric_constant": 4.26, "static_dielectric_constant": 21.7, "mean_born_charges_e": {"La": 4.52, "Nb": 5.91, "O": -2.47, "Ta": 6.13}}, "run_times": ["r²SCAN+rVV10 relaxation, perturbation theory with a field and Allen–Feldman sums in our DFT code, 6 runs (100 to 101 atoms): 590 to 714 s each on 16 vCPUs (AMD EPYC)."]}